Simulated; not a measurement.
{"formula": "Si", "space_group": "Fd-3m", "property": "a dopant's or impurity's charge states, levels and formation energy", "of": {"defect": "interstitial Na"}, "series": ["Guests between the atoms in Si (Fd-3m)", "Na between the atoms in different crystals"], "results": {"r²SCAN": {"method": {"name": "r²SCAN supercell at one k-point, searched from several starting structures in PBEsol, corrected for its size, and set against HSE06's band edges, with the energies of the states that are stable or nearly so from a larger supercell of 128 atoms at four k-points", "program": "VASP 6.6.1 for the supercells and the alignment of the band edges, and our DFT code for the host's permittivities, gap in HSE06 and competing phases, with our own scripts for the search, the relaxations and the size correction", "known_error": "As it's run here, against 10 measured levels of interstitials (all in Si or Ge), this method was 0.08 eV off on average, or 7% of the gap (18% at worst), where guessing mid-gap is 27% off. Any that it didn't find in the gap (2) count as at its edge. That passed our mark. The tests of the method as it's run here weren't blind: the calculation, and our rules for which values count, were refined after results on those cases had been seen, though nothing was fitted to them. Formation energies were checked only for 8 interstitial 3d metals in Si, and were 0.43 eV (16%) from measured ones on average, and mostly too low.", "formation_energies": "They are VASP's, all raised by 0.05 eV, which is our DFT code's difference from it on single points at a charge of +1, each with its own elements. That is because VASP's PAW files here are lighter."}, "values": {"host_band_gap_in_HSE06_eV": 1.14, "stable_charges": [1, 0], "transition_levels": [{"charges": "+1/0", "rests_on": "a hydrogen-like model with r²SCAN's band mass", "above_valence_band_eV": 1.11, "below_conduction_band_eV": 0.03, "kind": "shallow donor"}], "formation_energy_with_fermi_level_at_valence_band_top_eV": {"+1": 1.09, "0": 2.21}, "formation_energy_with_fermi_level_in_mid_gap_eV": 1.66, "growth_for_these_energies": {"favours_the_defect": "most", "chemical_potentials_from_elements_at_0_K_eV": {"Na": -0.14}, "in_equilibrium_with": ["solid NaSi from the Materials Project"]}}, "bader_charges": {"method": "Bader's partition of r²SCAN's density in our DFT code, on VASP's structures and spins, in units of e. They are usually much smaller than formal charges.", "doubt": "For this defect, or for many in silicon, our DFT code warned of the partition, or left some electrons in basins without a nucleus. So all these charges may be far off.", "by_the_cell's_charge": {"+1": {"guest": 0.77, "nearest_neighbours": [{"element": "Si", "count": 10, "mean_charge": -0.2, "in_the_perfect_crystal": 0.0}]}}}, "second_code": {"method": "Our DFT code repeated the stable states in r²SCAN as single points on VASP's structures and spins, with its own PAW files and its own energies of the elements. It then searched each for a lower electronic state, with the spin free and the atoms held. The structures, the band edges, any change in a larger supercell and any hydrogen-like estimate are taken from the first calculation, so those aren't checked.", "formation_energy_from_the_elements_in_mid_gap": {"VASP_eV": 1.48, "dft_eV": 1.53, "difference_as_percent": 3.2}, "search_by_charge": {"+1": "It found no state more than 0.05 eV lower."}}}, "HSE06": {"method": {"name": "HSE06 supercell at one k-point, with the atoms relaxed from where r²SCAN left them after a search in PBEsol, and corrected for its size, with r²SCAN's changes of energy in a larger supercell of 128 atoms at four k-points", "program": "Our DFT code, after the semilocal runs in VASP 6.6.1, with our own scripts for the search, the relaxations and the size correction", "known_error": "As it's run here, against 9 measured levels of interstitials (all in Si or Ge), this method was 0.13 eV off on average, or 12% of the gap (28% at worst), where guessing mid-gap is 26% off. Any that it didn't find in the gap (2) count as at its edge. That missed our pass mark, since it lacked over a fifth of the levels. It gave no value for 1 more. The tests of the method as it's run here weren't blind: the calculation, and our rules for which values count, were refined after results on those cases had been seen, though nothing was fitted to them."}, "values": {"host_band_gap_eV": 1.14, "stable_charges": [1, 0], "transition_levels": [{"charges": "+1/0", "rests_on": "a hydrogen-like model with r²SCAN's band mass", "above_valence_band_eV": 1.11, "below_conduction_band_eV": 0.03, "kind": "shallow donor"}]}}, "DD-RSH-CAM": {"method": {"name": "DD-RSH-CAM supercell at one k-point, with the atoms relaxed from where r²SCAN left them after a search in PBEsol, and corrected for its size, with r²SCAN's changes of energy in a larger supercell of 128 atoms at four k-points", "program": "Our DFT code, after the semilocal runs in VASP 6.6.1, with our own scripts for the search, the relaxations and the size correction", "known_error": "As it's run here, against 9 measured levels of interstitials (all in Si or Ge), this method was 0.23 eV off on average, or 20% of the gap (54% at worst), and mostly too high, where guessing mid-gap is 26% off. Any that it didn't find in the gap (2) count as at its edge. That missed our pass mark, since it lacked over a fifth of the levels. It gave no value for 1 more. The tests of the method as it's run here weren't blind: the calculation, and our rules for which values count, were refined after results on those cases had been seen, though nothing was fitted to them."}, "values": {"host_band_gap_eV": 1.09, "stable_charges": [1, 0], "transition_levels": [{"charges": "+1/0", "rests_on": "a hydrogen-like model with r²SCAN's band mass", "above_valence_band_eV": 1.06, "below_conduction_band_eV": 0.03, "kind": "shallow donor"}]}}}, "agreement": "The functionals r²SCAN, HSE06 and DD-RSH-CAM agree that this defect can turn positive (a donor level), and that it is stable at a charge of +1 and 0. A level counts here however deep it is, and needn't dope the crystal. The one level that can be compared is (+1/0): r²SCAN, HSE06 and DD-RSH-CAM make it shallow by the same hydrogen-like model, and differ by under 1% of the gap. These results aren't independent: the hybrids start from r²SCAN's structures and spins, or from each other's, and try no other charge, and r²SCAN takes HSE06's band edges.", "formation_energy_from_the_elements_in_mid_gap": {"about": "The guest comes from its element at 0 K, and any atom that it replaces returns to its own, so no compound limits their chemical potentials. The Fermi level is in the middle of HSE06's gap, and each method has its own lowest charge there. The elements have r²SCAN's structures and magnetic orders in each method, but for weak moments and moves worth under 0.05 eV, and any change that r²SCAN found in a larger supercell is added in each. Unless it's noted otherwise, the r²SCAN and rev-vdW-DF2 values are VASP's, shifted by our DFT code's difference from it on single points in r²SCAN. The HSE06 value comes from the same code and supercells as its levels, with no dispersion forces. The rev-vdW-DF2 value comes from single points in VASP on r²SCAN's structures and spins, at each charge within 0.5 eV of the lowest in r²SCAN. HSE06's and rev-vdW-DF2's formation energies haven't been checked against measurements.", "r²SCAN": {"program": "VASP, shifted towards our DFT code", "charge": 1, "energy_eV": 1.53}, "HSE06": {"program": "our DFT code", "charge": 1, "energy_eV": 1.67, "by_charge_with_fermi_level_at_valence_band_top_eV": {"+1": 1.09}}, "rev-vdW-DF2": {"program": "VASP, shifted towards our DFT code", "charge": 1, "energy_eV": 1.68}, "agreement": {"on_the_sign": "they agree", "spread_eV": 0.15, "spread_as_percent_of_the_mean_size": 9}}, "explaining_quantities": {"about": "These are for the first supercell, and the charges that came out stable, except those whose energy is only an estimate. Each functional relaxes from the last one's structure, and stops once it's predicted to gain under 8 meV more (16 in r²SCAN, after its first step), so distances may be a few hundredths of an Å off its own minimum, or still the last one's. One k-point can split bonds that should be equal, by as much as 6% for a soft centre in a narrow gap, and so a splitting of that size doesn't show a real distortion. A guest's move off its site may be false too. Orbitals are Kohn–Sham ones at the supercell's one k-point, which misses the band edges, and count from that functional's own valence-band top with no correction for the cell's charge, so they aren't transition levels. The nearest atoms needn't all be bonded.", "host_band_edges_on_r²SCAN's_structure_with_the_mean_potentials_aligned": {"r²SCAN": {"valence_band_top_eV": 0.0, "conduction_band_bottom_eV": 0.79}, "HSE06": {"valence_band_top_eV": -0.26, "conduction_band_bottom_eV": 0.88}}, "host_static_permittivity_in_r²SCAN_principal_values": [11.7, 11.7, 11.7], "r²SCAN": {"moments_and_shares": "within VASP's atomic spheres", "by_charge": {"+1": {"no_atom_moved_in_this_functional": true, "nearest_atoms_Å": {"Si": [2.49, 2.49, 2.5, 2.51, 2.76, 2.76, 2.77, 2.77, 2.77, 2.78]}, "largest_move_of_a_host_atom_Å": 0.15, "the_cell's_moment_μB": 0, "highest_filled_orbital": {"eV": -0.21, "percent_on_the_guest": 0}, "lowest_empty_orbital": {"eV": 1.12, "percent_on_the_guest": 2}}}}, "HSE06": {"moments_and_shares": "Hirshfeld's and Voronoi's, in our DFT code", "by_charge": {"+1": {"nearest_atoms_Å": {"Si": [2.48, 2.48, 2.49, 2.49, 2.77, 2.77, 2.77, 2.77, 2.77, 2.78]}, "largest_move_of_a_host_atom_Å": 0.14, "the_cell's_moment_μB": 0, "highest_filled_orbital": {"eV": -0.29, "percent_on_the_guest": 0}, "lowest_empty_orbital": {"eV": 1.5, "percent_on_the_guest": 1}}}}, "DD-RSH-CAM": {"moments_and_shares": "Hirshfeld's and Voronoi's, in our DFT code", "by_charge": {"+1": {"no_atom_moved_in_this_functional": true, "nearest_atoms_Å": {"Si": [2.49, 2.49, 2.5, 2.51, 2.76, 2.76, 2.77, 2.77, 2.77, 2.78]}, "largest_move_of_a_host_atom_Å": 0.15, "the_cell's_moment_μB": 0, "highest_filled_orbital": {"eV": -0.26, "percent_on_the_guest": 0}, "lowest_empty_orbital": {"eV": 1.44, "percent_on_the_guest": 1}}}}}, "structure": {"host": {"relaxed_in": "r²SCAN", "relaxed_by": "our DFT code", "origin_choice": 2, "cell": {"a": 5.444}, "sites": [["Si", "8a", 0.125, 0.125, 0.125]], "starting_structure": "a measured one from the Crystallography Open Database"}, "defect_in_r²SCAN": {"supercell_vectors_Å": [[8.167, -8.167, 0.0], [8.167, 0.0, 8.167], [0.0, -8.167, 8.167]], "the_16_nearest_atoms_from_the_guest_by_charge_Å": {"+1": [["Si", -1.43, 1.43, 1.44], ["Si", 1.43, -1.44, 1.45], ["Si", -1.45, -1.45, -1.44], ["Si", 1.45, 1.45, -1.44], ["Si", 0.0, 0.0, -2.76], ["Si", 0.01, 2.76, 0.0], ["Si", -2.77, -0.01, 0.0], ["Si", 2.77, 0.01, 0.0], ["Si", -0.01, -2.77, 0.0], ["Si", 0.0, 0.0, 2.78], ["Si", -1.37, 1.37, -4.08], ["Si", 1.37, -1.37, -4.08], ["Si", -1.37, 4.09, -1.36], ["Si", -4.09, 1.36, -1.36], ["Si", 4.09, -1.37, -1.36], ["Si", 1.37, -4.09, -1.36]]}}}, "notes": {"on all the methods": ["Charges from +1 to −1 were calculated, in a supercell of 54 atoms whose images lie 11.5 Å apart. There, at one mean-value k-point, away from Γ, VASP relaxed nine defect structures with PBEsol, and then, with r²SCAN, the best at each charge that the defect held. A relaxation stops, often at its first step in the second functional, once it is predicted to gain under 4 meV more in the first or 8 meV in the second (16 after its first step), and that gain is counted. One that runs out of steps may have up to 50 meV left. The size correction (after Kumagai and Oba) uses a static permittivity of 11.7. Of the structures in PBEsol, 4 began from random places, at a charge of +1. Where PBEsol left other forms near the best there, the lowest few were relaxed in r²SCAN too. That stage found no clearly lower state that is counted.", "Only its likeliest places and some random ones were calculated, so a lower one may have been missed.", "A guest that takes a host atom's site, and leaves that atom between the others, can count as this defect too, but the search often misses such forms. The values aren't compared with those of the two as separate defects, which may cost less.", "Only the nearest neighbours are listed, so longer bonds may be left out.", "Every value leaves out spin–orbit coupling, which in r²SCAN narrows the host's gap by 0.02 eV (2%).", "The host was relaxed with its symmetry kept. On a coarser k-mesh that both codes took, VASP's gap with the supercell's PAW files differs from our DFT code's in HSE06 by +0.010 eV (+0.9%), and in DD-RSH-CAM by +0.034 eV (+3.1%).", "DD-RSH-CAM's share of exact exchange comes from the electronic permittivity in r²SCAN, and wasn't made self-consistent. Fitted to the screening in the random-phase approximation on r²SCAN's bands, its inverse range is 1.23 Å⁻¹.", "The search can still miss a lower structure. In 91 settled defects of a random sample, twelve further random starting structures at each charge that they held lowered the least energy at some Fermi level by over 0.1 eV in 11, in r²SCAN's first supercell. The median of those falls was 0.4 eV (17% of the gap), and the largest 1.9 eV. Counting unstable charges too, 27 of 424 states fell by over 0.1 eV. This record's values include no such further random structures.", "To scale any error here, 0.1 eV is 8.8% of this crystal's gap in HSE06. The tests and other runs of ours that the methods' notes cite mostly used earlier builds of the programs."], "on r²SCAN": ["Aligned by the mean electrostatic potential, HSE06's valence-band top lies 0.26 eV below r²SCAN's, and its conduction-band bottom 0.09 eV above r²SCAN's, whose gap is 0.79 eV with the supercell's settings. Unless it is said below, a deep level stays put while those edges move, so its depth changes by that edge's shift.", "With r²SCAN, VASP also relaxed the states that are stable or nearly so in a larger supercell, of 128 atoms whose images lie 15.4 Å apart, and corrected them likewise. That changed their energies by −0.04 eV at +1. In that cell they and the perfect crystal were last relaxed with four k-points in place of one, which by itself changed their energies by up to 0.01 eV. The results include those changes, while the structures are the first cell's. Any other charge takes the change of the nearest one that was repeated. Counting from the valence-band top, the first cell alone gave (+1/0) shallow, about 0.027 eV from the conduction-band bottom by a hydrogen-like model.", "The level (+1/0) is shallow: no deeper state of its electron was found by a search that began in PBEsol, and a hydrogen-like model with a calculated band mass of 0.28 free-electron masses binds it by roughly 0.027 eV.", "At a charge of +1, it has 10 Si at 2.49 to 2.78 Å.", "From its element at 0 K, whatever else that would form, it costs 0.14 eV less.", "The chemical potentials rest on energies at 0 K in r²SCAN, by our DFT code, of the elements, the host and any competing phases, each relaxed within its symmetry and searched for lower magnetic states in small cells. Those phases were picked from lists of known and predicted crystals by earlier calculations and learned potentials' estimates, so one may have been missed. Unmeasured cells that seem to be only the host with a little of the guest weren't counted."], "on HSE06": ["Our DFT code then relaxed the perfect cell and two of the defect's structures in HSE06, on the same lattice. The perfect cell's atoms hardly moved. The valence-band top is the perfect cell's highest level, moved by HSE06's step from its k-point to the true top, and the gap of 1.1 eV is HSE06's by our DFT code.", "At each structure's end our DFT code searched for a lower electronic state, with the net spin free. The atoms were held in that search, so it can miss a state that is lower only once they have moved. For the states that count it found none more than 0.03 eV lower.", "With r²SCAN, VASP also relaxed the states that are stable or nearly so in a larger supercell, of 128 atoms whose images lie 15.4 Å apart, and corrected them likewise. That changed their energies by −0.04 eV at +1. In that cell they and the perfect crystal were last relaxed with four k-points in place of one, which by itself changed their energies by up to 0.01 eV. HSE06 wasn't run in that cell, and its energies at those charges are given the same changes. Any other charge takes the change of the nearest one that was repeated.", "As the Fermi level rises through the gap, the defect's charge goes from +1 to 0. (+1/0) is shallow: no deeper state of its electron was found, and a hydrogen-like model with a calculated band mass of 0.28 free-electron masses binds it by roughly 0.027 eV. No negative state was found to be stable in the gap.", "Counting from the valence-band top, the study from r²SCAN's energies, in the same gap, has (+1/0) shallow, about 0.027 eV from the conduction-band bottom by a hydrogen-like model.", "At a charge of +1, it has 10 Si at 2.48 to 2.78 Å.", "In HSE06 some of the charge is in a band at a charge of 0, so that state is left out.", "The defect's own relaxation in HSE06 gained 0.00 eV at +1.", "These further numbers aren't settled. A state at a charge of 0 isn't counted, since some of the charge is in a band. If it is counted, then by HSE06's own states, at +1 and 0, (+1/0) lies 0.10 eV inside the conduction band. The energy of so spread an electron depends on the cell. At its one k-point, the perfect crystal's lowest empty level lies 0.43 eV above the conduction-band bottom, and the electron gains up to 0.12 eV by exchange with itself.", "A shallow level's depth isn't the hybrid's own, since the model takes the mass and permittivity that the study in r²SCAN used."], "on DD-RSH-CAM": ["Our DFT code then relaxed the perfect cell and two of the defect's structures in DD-RSH-CAM, on the same lattice. The perfect cell's atoms hardly moved. The valence-band top is the perfect cell's highest level, moved by DD-RSH-CAM's step from its k-point to the true top, and the gap of 1.1 eV is DD-RSH-CAM's by our DFT code. DD-RSH-CAM's share of exact exchange falls from 100% at short range to 8% at long range, which is the inverse of the crystal's electronic permittivity, and is half way between at 0.4 Å.", "At each structure's end our DFT code searched for a lower electronic state, with the net spin free. The atoms were held in that search, so it can miss a state that is lower only once they have moved. For the states that count it found none more than 0.03 eV lower.", "With r²SCAN, VASP also relaxed the states that are stable or nearly so in a larger supercell, of 128 atoms whose images lie 15.4 Å apart, and corrected them likewise. That changed their energies by −0.04 eV at +1. In that cell they and the perfect crystal were last relaxed with four k-points in place of one, which by itself changed their energies by up to 0.01 eV. DD-RSH-CAM wasn't run in that cell, and its energies at those charges are given the same changes. Any other charge takes the change of the nearest one that was repeated.", "As the Fermi level rises through the gap, the defect's charge goes from +1 to 0. (+1/0) is shallow: no deeper state of its electron was found, and a hydrogen-like model with a calculated band mass of 0.28 free-electron masses binds it by roughly 0.027 eV. No negative state was found to be stable in the gap.", "Counting from the valence-band top, the study from r²SCAN's energies, in HSE06's gap of 1.1 eV, has (+1/0) shallow, about 0.027 eV from the conduction-band bottom by a hydrogen-like model.", "At a charge of +1, it has 10 Si at 2.49 to 2.78 Å.", "In DD-RSH-CAM some of the charge is in a band at a charge of 0, so that state is left out.", "The defect's own relaxation in DD-RSH-CAM gained 0.00 eV at +1.", "These further numbers aren't settled. A state at a charge of 0 isn't counted, since some of the charge is in a band. If it is counted, then by DD-RSH-CAM's own states, at +1 and 0, (+1/0) lies 0.04 eV inside the conduction band. The energy of so spread an electron depends on the cell. At its one k-point, the perfect crystal's lowest empty level lies 0.41 eV above the conduction-band bottom, and the electron gains up to 0.16 eV by exchange with itself.", "A shallow level's depth isn't the hybrid's own, since the model takes the mass and permittivity that the study in r²SCAN used."]}, "run_times": ["HSE06 single point, with a search for lower states, in our DFT code (54 atoms): 14 s on one H200.", "HSE06 relaxation, with a search for lower states, in our DFT code, 2 runs (54 to 55 atoms): 9 to 17 s each on one H200.", "HSE06 band edges of the host in our DFT code (2 atoms): 4 s on 16 vCPUs (AMD EPYC).", "HSE06 relaxation, with a search for lower states, in our DFT code (55 atoms): 20 s on one H100.", "DD-RSH-CAM single point, with a search for lower states, in our DFT code (54 atoms): 22 s on one H100.", "DD-RSH-CAM relaxation, with a search for lower states, in our DFT code (54 atoms): 12 s on one H200.", "DD-RSH-CAM band edges of the host in our DFT code (2 atoms): 5 s on 16 vCPUs (AMD EPYC).", "DD-RSH-CAM relaxation, with a search for lower states, in our DFT code, 2 runs (55 atoms): 16 s each on one H100.", "HSE06 single point of a reference in our DFT code (1 atoms): 14 s on 8 vCPUs (AMD EPYC).", "r²SCAN single point, with a search for lower states, in our DFT code, 2 runs (54 to 55 atoms): 19 to 47 s each on 8 vCPUs (AMD EPYC).", "r²SCAN single point of a reference in our DFT code (1 atoms): 6 s on 8 vCPUs (AMD EPYC)."]}